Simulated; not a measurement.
{"formula": "CoZn5", "space_group": "Cmmm", "property": "orbital make-up of the electronic states", "method": {"name": "r²SCAN, with Löwdin's projections of the states", "program": "our DFT code", "known_error": "In our tests on 61 crystals, our DFT code and VASP agreed within 0.05 eV on a centre and 1 point on a share nine times in ten, but another choice of orbitals often changes a share by 10 to 60% of itself, and typically moves a centre by 0.1 eV, or by 0.3 for an early metal's d and 0.7 for a metal's p."}, "notes": ["Our DFT code projects the states on free atoms' orbitals, made orthogonal by Löwdin's method, and our own script averages over energy, so counts and shares are approximate.", "A shell's centre is the mean energy of the middle 80% of its filled states, over all its element's atoms, and its marks are the means around their 10% and 90% points. Its count includes its share of the bonds, so a formally empty shell has one too.", "In our tests against measurement (in arXiv:1505.05245 and arXiv:2007.11150), r²SCAN put the d states of Zn and Cd 1.6 to 3.2 eV too high.", "Energies are from the Fermi level, and states are counted down to −12 eV, or −17 for Zn 3d. A shell may have gaps between its marks, so its centre is a mean and needn't be a level. Weight in a distant band can pull a mark far out, and the centre too.", "Densities of states are of both spins, and are converged to about 5%, except beside narrow peaks and in dips. Those at the Fermi level are averaged over about 0.1 eV, so beside a steep edge they take in its tail.", "The remaining notes are on the crystal's structure and ground state.", "r²SCAN puts the magnetic metals Cr, Fe and Co too low in energy beside many of their compounds, so one that has been made can seem unstable, most of all where that element is among its competing phases.", "r²SCAN can give a metal moments that are too large, or that the real one lacks, and can choose the wrong order."], "caution": "Some of these results are doubtful; see the notes after them.", "values": {"filled_shells": {"Co 3d": {"electrons_per_atom": 8.1, "centre_eV": -1.96, "lower_mark_eV": -3.6, "upper_mark_eV": -0.6}, "Zn 3d": {"electrons_per_atom": 10.0, "centre_eV": -7.93, "lower_mark_eV": -8.6, "upper_mark_eV": -7.3}}, "states_at_the_fermi_level_per_eV_per_atom": 0.28, "mean_states_per_eV_per_atom_in_ranges_from_the_fermi_level": {"−1.5 to 0 eV": 0.51, "−0.3 to 0 eV": 0.34, "0 to 0.3 eV": 0.28, "0 to 1.5 eV": 0.34}, "shares_at_the_fermi_level_percent": {"Co 3d": 38, "Zn 3d": 2, "the rest": 60}, "states_at_the_fermi_level_per_eV_per_atom_of_its_element": {"Co 3d": 0.64, "Zn 3d": 0.006}}, "structure": {"cell": {"a": 3.598, "b": 11.533, "c": 3.79}, "sites": [["Co", "2a", 0, 0, 0], ["Zn", "2c", 0.5, 0, 0.5], ["Zn", "4i", 0, 0.338, 0], ["Zn", "4j", 0, 0.164, 0.5]], "relaxed_in": "r²SCAN", "starting_structure": "a calculated one from the Alexandria database"}, "ground_state": {"method": "r²SCAN", "program": "our DFT code", "energy_above_hull_meV_per_atom": 64, "magnetic_order": "antiferromagnetic"}, "notes_on_the_results": {"notes": ["Within 1.5 eV of the Fermi level the density of states, per eV and atom and averaged over about 0.1 eV, is highest (0.71) at −1.35 eV. Within 1.5 eV of the Fermi level it is lowest (0.26) at +0.45 eV.", "The rest of the states lies in shells that aren't named, such as most elements' outer s, or in no orbital, as between the atoms. At the Fermi level it is so large that the named shells are a poor description. Most metals' empty p shells aren't projected on, so their neighbours' counts and shares take in part of that weight."]}, "run_times": {"this_property": ["Our DFT code, r²SCAN single point with density of states (12 atoms, 500 k-points, 3,249-point k-mesh for the density of states, spin-polarised): 50 s on 16 vCPUs (AMD EPYC)."]}}